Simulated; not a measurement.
{"formula": "BaMg2InSi", "space_group": "I4mm", "property": "Bader charges", "method": {"name": "r²SCAN, with Bader's analysis of the density", "program": "our DFT code", "known_error": "In our tests on over 100 crystals, our DFT code's and VASP's mean charges of an element differed by 0.01 e in the median, and by about 0.3 e at most, in perchlorates, where our DFT code's match a calculation with all the electrons."}, "notes": ["A Bader charge is not an oxidation state: in a salt it's usually smaller, and in an alloy it also counts how the atoms share the space.", "Our own script averages the atoms' charges, and gives any maximum of the density on a bond between two like atoms of a non-metal or metalloid to those atoms.", "Electrons between the atoms, as in an electride, count as an atom's unless the density has a maximum there."], "structure": {"cell": {"a": 4.708, "c": 12.08}, "sites": [["Ba", "2a", 0, 0, 0], ["Mg", "4b", 0, 0.5, 0.236], ["In", "2a", 0, 0, 0.3838], ["Si", "2a", 0, 0, 0.6089]], "relaxed_in": "r²SCAN", "starting_structure": "a calculated one from the Open Quantum Materials Database"}, "values": {"mean_charges_e": {"Ba": 1.21, "Mg": 1.4, "In": -1.81, "Si": -2.2}, "mean_basin_volumes_Å3": {"Ba": 28.8, "Mg": 8.8, "In": 45.3, "Si": 42.2}}, "ground_state": {"method": "r²SCAN", "program": "our DFT code", "energy_above_hull_meV_per_atom": 11, "magnetic_order": "none"}, "run_times": {"this_property": ["Our DFT code, r²SCAN single point with Bader charges (5 atoms, 800 k-points): 18 s on 4 vCPUs (AMD EPYC)."]}}